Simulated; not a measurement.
{"formula": "PdAu2F8", "space_group": "P2_1/c", "property": "Bader charges", "method": {"name": "r²SCAN, with Bader's analysis of the density", "program": "our DFT code", "known_error": "In our tests on over 100 crystals, our DFT code's and VASP's mean charges of an element differed by 0.01 e in the median, and by about 0.3 e at most, in perchlorates, where our DFT code's match a calculation with all the electrons."}, "notes": ["A Bader charge is not an oxidation state: in a salt it's usually smaller, and in an alloy it also counts how the atoms share the space.", "Our own script averages the atoms' charges, and gives any maximum of the density on a bond between two like atoms of a non-metal or metalloid to those atoms.", "The values leave out spin–orbit coupling.", "The remaining notes are on the crystal's structure and ground state.", "r²SCAN can choose the wrong magnetic order, or give one to a crystal that really has none."], "caution": "The crystal's structure or ground state is in some doubt; see the notes after the results.", "values": {"mean_charges_e": {"Pd": 1.41, "Au": 1.57, "F": -0.57}, "mean_basin_volumes_Å3": {"Pd": 14.6, "Au": 17.2, "F": 13.6}}, "structure": {"cell": {"a": 5.184, "b": 10.939, "c": 7.657, "beta": 133.35}, "sites": [["Pd", "2a", 0, 0, 0], ["Au", "4e", 0.2526, 0.186, 0.5174], ["F", "4e", 0.0655, 0.6029, 0.2941], ["F", "4e", 0.0691, 0.1552, 0.8574], ["F", "4e", 0.4418, 0.0284, 0.6787], ["F", "4e", 0.4547, 0.7294, 0.1819]], "relaxed_in": "r²SCAN", "starting_structure": "a measured one from the Crystallography Open Database"}, "ground_state": {"method": "r²SCAN", "program": "our DFT code", "energy_above_hull_meV_per_atom": 0, "magnetic_order": "antiferromagnetic"}, "notes_on_the_results": {"notes": ["The remaining notes are on the crystal's structure and ground state.", "Without a U, the gap in r²SCAN of a compound with moments on an open d shell can be several times too narrow."]}, "run_times": {"this_property": ["Our DFT code, r²SCAN single point with Bader charges (22 atoms, 128 k-points, spin-polarised): 49 s on 16 vCPUs (AMD EPYC)."]}}